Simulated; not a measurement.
{"formula": "MgZnSe2", "space_group": "Pmn2_1", "property": "point defect", "of": {"defect": "interstitial Mg"}, "method": {"name": "r²SCAN+rVV10 supercell at one k-point, searched from several starting structures in PBEsol, corrected for its size, and set against HSE06's band edges", "program": "VASP 6.6.1, with our DFT code for the band edges and the permittivity, and pydefect 0.10.1 for the correction", "known_error": "This sort of defect wasn't checked systematically, but donors' levels deeper than 0.1 eV were 0.4 eV from measured ones on average, and anion vacancies' 0.6 eV; formation energies were 0.5 eV off for Schottky and Frenkel pairs, nearly all in halides, and a like calculation of neutral oxygen vacancies was 0.8 eV off."}, "notes": ["Charges from +2 to −2 were calculated, in a supercell of 48 atoms whose images lie 10.0 Å apart. There, at one mean-value k-point, away from Γ, VASP relaxed twelve defect structures with PBEsol, and then, with r²SCAN+rVV10, the best at each charge that the defect held. A relaxation stops, often at its first step in the second functional, once it is predicted to gain under 4 meV more in the first or 8 meV in the second, and that gain is counted. One that runs out of steps may have up to 50 meV left. The size correction (after Kumagai and Oba) uses a static permittivity of 7.8 to 8.0 by axis.", "The remaining notes are on the crystal's structure and ground state.", "The gap in r²SCAN+rVV10 is typically 20 to 30% too narrow, by our tests."], "caution": "Some of these results are doubtful; see the notes after them.", "values": {"stable_charges": null, "transition_levels": null, "formation_energy_with_fermi_level_at_valence_band_top_eV": null, "formation_energy_with_fermi_level_in_mid_gap_eV": null}, "structure": {"cell": {"a": 4.08, "b": 8.203, "c": 5.783}, "sites": [["Mg", "2a", 0, 0.1315, 0], ["Zn", "2a", 0, 0.6188, 0.004], ["Se", "2a", 0, 0.3832, 0.264], ["Se", "2a", 0, 0.8679, 0.2374]], "relaxed_in": "r²SCAN+rVV10", "starting_structure": "a calculated one from the Alexandria database"}, "ground_state": {"method": "r²SCAN+rVV10", "program": "our DFT code", "energy_above_hull_meV_per_atom": 25, "magnetic_order": "none"}, "notes_on_the_results": {"notes": ["The band edges are HSE06's, by our DFT code, 3.0 eV apart. Aligned by the mean electrostatic potential, HSE06's valence-band top lies 0.34 eV below r²SCAN+rVV10's, and its conduction-band bottom 0.16 eV above r²SCAN+rVV10's, whose gap is 2.48 eV with the supercell's settings. Unless it is said below, a deep level stays put while those edges move, so its depth changes by that edge's shift.", "The defect's levels aren't settled, since at a charge of −2 the whole cell rearranged. Started from the same rearrangement, the perfect supercell gains nothing that matters in PBEsol, so the rearrangement is the defect's own, and reaches too far for this cell.", "The study goes on without counting those runs of the defect, so none of the numbers below is settled. As the Fermi level rises through the gap, the defect's charge goes from +2 to +1, then −1. (+2/+1) lies 2.58 eV above the valence-band top and 0.40 eV below the conduction-band bottom: its electron traps itself on and around one Zn (one with 4 Se neighbours). That comes from the closed shell's own orbital, counted from the band edge, which avoids the self-interaction that spreads such a carrier. This level moves with that edge, so HSE06's shift is no part of its depth. In our tests an electron that spreads this far over its neighbours came out up to 1 eV deeper than in HSE06, where that charge often wasn't stable. (+1/−1) isn't settled: at a charge of 0, a further electron may well be held like the one before it, but this method can't show by how much. The charge of −1 may not be stable at all, since the state at a charge of 0 may lie lower.", "At a charge of +2, it has 4 Se at 2.51 Å and 2 Zn at 3.04 Å. At a charge of −1, with one unpaired electron and 63% of the atoms' spin on one Mg, one Zn and three Se, it has 3 Se at 2.50 to 2.61 Å and 2 Zn at 2.81 to 2.86 Å, and one Zn atom has moved 2.0 Å away from it. At a charge of +1 the defect has the trapped electron. 34% of its orbital is on one Zn, with 48% in all on four Se nearby. The Zn's 4 bonds to Se, of 2.41 to 2.59 Å, lengthen by between 0.04 and 0.46 Å.", "Formation energy, not settled: 1.58 eV with the Fermi level in mid-gap (−1.40 eV at the valence-band top and 3.78 eV at the conduction-band bottom), under the conditions of growth that favour the defect most, with a chemical potential, counted from the element at 0 K, of −1.29 eV for Mg, in equilibrium with elemental Zn, solid MgSe from the Materials Project and solid ZnSe from the Materials Project. Under the conditions that favour it least, it costs 1.59 eV more. Where the energy is below zero, the defect would form until it had moved the Fermi level. These energies put the crystal 25 meV per atom above its competing phases of other formulas, which is within the functional's error, so it is taken as level with them, which narrows the chemical potentials' range or fixes them.", "At a charge of +1 the defect can capture a hole from the valence-band top, which frees 2.58 eV. Its luminescence isn't settled, since its levels aren't, so these numbers are only for information. The atoms then move, by 7.1 amu^½ Å in mass-weighted distance, and give 1.16 eV to phonons, so the emission peaks at 1.42 eV. Of that relaxation, 0.12 eV is the correction for the cell's size, mostly for the ions' polarisation beyond it. The motion and its forces are only those within the cell. By the forces that set off that motion, the phonons' mean energy is 20 meV, and so the Huang–Rhys factor is 59. That makes the band 0.35 eV wide at half its height in the cold, and 0.59 eV at 300 K. The two states' parabolas cross 0.44 eV up, which is the classical barrier to capture without light. Any error in HSE06's gap passes into these energies.", "At a charge of −1 and −2 at least one starting structure didn't settle, or rearranged the whole cell, and is left out. At a charge of −1 the defect has more electrons than its kind usually holds. The extra electrons may be trapped on the host's atoms beside it, and no run shows whether they would be lower if trapped far away.", "These further numbers aren't settled. Another state at a charge of −2 isn't counted, since the whole cell rearranged. If it is counted, then by r²SCAN+rVV10's own states, at +2, +1, 0, −1 and −2, without the trapped one, (+2/−1) lies 0.26 eV below the conduction-band bottom, the metastable (+1/0) lies 0.06 eV below the conduction-band bottom and the uncounted state at a charge of −2 misses being stable by 0.80 eV. A carrier in a wide orbital is counted from its band edge there, and moves with it from r²SCAN to HSE06. The energy of so spread an electron depends on the cell. At its one k-point, the perfect crystal's lowest empty level lies 1.02 eV above the conduction-band bottom.", "Only its likeliest places were calculated, so a lower one may have been missed. At a charge of −1 it has pushed one Zn so far that it may have taken that atom's site, and left that atom as the interstitial. The two may then cost less apart. Only the nearest neighbours are listed, so longer bonds may be left out.", "Another form of this crystal is 1 meV per atom lower, so this one may be unstable to a distortion that this supercell can't hold."]}, "run_times": {"this_property": ["Our DFT code, r²SCAN single point, 2 runs (8 atoms): 10 s (48 k-points) and 13 s (210 k-points) on 4 vCPUs.", "Our DFT code, r²SCAN single point with band energies, 3 runs (8 atoms): from 6 s (48 k-points, bands at 4 k-points) to 13 s (48 k-points, bands at 87 k-points) on 4 vCPUs (AMD EPYC), summing to 26 s.", "Our DFT code, HSE06 single point (8 atoms, 64 k-points): 44 s on 16 vCPUs (Intel Xeon).", "Our DFT code, r²SCAN DFPT Γ-point phonons, permittivity and Born charges with their ground state (8 atoms, 80 k-points, 350-point k-mesh for the density and further k-points of its own for the field's response): 2.2 min on 4 vCPUs (AMD EPYC 9R45).", "pydefect, finite-size charge corrections, 17 runs: 2 to 4 s each on 4 vCPUs, summing to 40 s.", "Its runs, timed or not, include those on the perfect crystal, and any on an element, but not those behind its hull of competing phases."]}}